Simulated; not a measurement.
{"formula": "Al2SnTe", "space_group": "I-42d", "property": "Bader charges", "method": {"name": "r²SCAN+rVV10, with Bader's analysis of the density", "program": "our DFT code", "known_error": "In our tests on over 100 crystals, our DFT code's and VASP's mean charges of an element differed by 0.01 e in the median, and by about 0.3 e at most, in perchlorates, where our DFT code's match a calculation with all the electrons."}, "notes": ["A Bader charge is not an oxidation state: in a salt it's usually smaller, and in an alloy it also counts how the atoms share the space.", "Our own script averages the atoms' charges, and gives any maximum of the density on a bond between two like atoms of a non-metal or metalloid to those atoms.", "The values leave out spin–orbit coupling.", "The remaining notes are on the crystal's structure and ground state.", "The gap in r²SCAN+rVV10 is typically 20 to 30% too narrow, by our tests.", "With spin–orbit coupling a gap in r²SCAN+rVV10 is usually too narrow, so it needn't be nearer the real one than the gap without."], "structure": {"cell": {"a": 6.21, "c": 12.451}, "sites": [["Al", "8d", 0.2336, 0.25, 0.125], ["Sn", "4a", 0, 0, 0], ["Te", "4b", 0, 0, 0.5]], "relaxed_in": "r²SCAN+rVV10", "starting_structure": "a calculated one from the Alexandria database"}, "values": {"mean_charges_e": {"Al": 1.62, "Sn": -1.79, "Te": -1.44}, "mean_basin_volumes_Å3": {"Al": 12.3, "Sn": 47.9, "Te": 47.6}}, "ground_state": {"method": "r²SCAN+rVV10", "program": "our DFT code", "energy_above_hull_meV_per_atom": 82, "magnetic_order": "none"}, "run_times": {"this_property": ["Our DFT code, r²SCAN+rVV10 single point with Bader charges (8 atoms, 144 k-points): 27 s on 4 vCPUs (AMD EPYC)."]}}